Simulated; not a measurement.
{"formula": "(C2H10N2)Br2", "space_group": "C2/m", "property": "electric field gradients and quadrupole couplings", "method": {"name": "r²SCAN+rVV10", "program": "dft", "known_error": "In our tests on 74 crystals, 83 quadrupole couplings of various elements lay typically 10% from the measured ones, and within 25% four times in five, though small ones can be far off."}, "notes": ["The gradients are for atoms at rest. Vzz is the tensor's principal value of largest size. A coupling is the size of eQVzz/h, for the isotope's tabulated quadrupole moment Q (Stone, IAEA, INDC(NDS)-0833, 2021). A site's number counts its element's sites in the structure's order.", "Our tests had no ²H, and no ¹⁴N in a molecule. Where water or a CH₃, NH₃ or NH₄ group turns, a measured coupling is an average, and can be far smaller.", "The remaining notes are on the crystal's structure and ground state.", "In a crystal of molecules, the gap in r²SCAN+rVV10 was typically 35 to 45% narrower than by G₀W₀ in our tests."], "structure": {"cell": {"a": 15.102, "b": 4.742, "c": 4.768, "beta": 101.08}, "sites": [["C", "4i", 0.0283, 0, 0.1498], ["H", "4i", 0.1654, 0, 0.3338], ["H", "8j", 0.0154, 0.1875, 0.2683], ["H", "8j", 0.1421, 0.1753, 0.0248], ["N", "4i", 0.1254, 0, 0.1342], ["Br", "4i", 0.3485, 0, 0.328]], "relaxed_in": "r²SCAN+rVV10", "starting_structure": "a measured one from the Crystallography Open Database"}, "values": {"sites": {"C": {"Vzz_1e21_V_per_m2": 3.72, "asymmetry": 0.39}, "H1": {"Vzz_1e21_V_per_m2": 3.13, "asymmetry": 0.03, "isotope": "2H", "quadrupole_coupling_size_MHz": 0.216, "highest_NQR_line_MHz": 0.164}, "H2": {"Vzz_1e21_V_per_m2": 2.6, "asymmetry": 0.05, "isotope": "2H", "quadrupole_coupling_size_MHz": 0.18, "highest_NQR_line_MHz": 0.137}, "H3": {"Vzz_1e21_V_per_m2": 2.64, "asymmetry": 0.03, "isotope": "2H", "quadrupole_coupling_size_MHz": 0.182, "highest_NQR_line_MHz": 0.138}, "N": {"Vzz_1e21_V_per_m2": 2.16, "asymmetry": 0.31, "isotope": "14N", "quadrupole_coupling_size_MHz": 1.07, "highest_NQR_line_MHz": 0.885}, "Br": {"Vzz_1e21_V_per_m2": -4.8, "asymmetry": 0.58, "Vzz_axis": "at 90° to the line to its nearest atom, an H", "isotope": "79Br", "quadrupole_coupling_size_MHz": 35.8, "highest_NQR_line_MHz": 18.9}}}, "ground_state": {"method": "r²SCAN+rVV10", "program": "dft", "energy_above_hull_meV_per_atom": 79, "magnetic_order": "none"}, "notes_on_the_results": {"notes": ["By Löwdin's projections, Br's p orbital along the axis of Vzz holds 1.94 electrons, and the two across it 1.89 each on average. These counts move charge from anions to cations, so they compare only between sites with like neighbours, and to about 0.03 electron. In our tests an imbalance of under 0.2 electron followed the gradient poorly."]}, "run_times": {"this_property": ["r²SCAN+rVV10 single point with electric field gradients (16 atoms, 243 k-points): 5 s on 16 vCPUs (AMD EPYC).", "r²SCAN+rVV10 single point (16 atoms, 243 k-points): 7 s on 16 vCPUs (Intel Xeon).", "Together these used 3.2 vCPU-minutes."]}}